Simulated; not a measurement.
{"formula": "Cs2TlRhBr6", "space_group": "Fm-3m", "property": "refractive index and optical absorption", "method": {"name": "r²SCAN+rVV10 by independent particles, moved to HSE06's gap, without excitons, local fields, phonons or spin–orbit coupling", "program": "dft", "known_error": "In our tests on 54 crystals with direct gaps over 1.2 eV, it missed the refractive index measured below the gap by 3% on average, while Abbe numbers were about a quarter too high, and absorption near the edge was often only half the measured."}, "notes": ["The onsets share the error of HSE06's gap. In our tests on 13 compounds of Ru, Rh or Os without moments, to which it gave under 2.3 eV, HSE06's gap was always wider than the measured one, by 0.35 eV on average.", "In our tests on five halides of Tl or Pb, HSE06's gap with the coupling was 0.4 to 1.0 eV narrower than the measured one.", "The remaining notes are on the crystal's structure and ground state.", "In our tests on compounds of Rh, Ir, Pd, Pt or Au with oxygen or a halogen, the gap in r²SCAN+rVV10 was typically 30 to 50% narrower than HSE06's, which may itself be too wide.", "With spin–orbit coupling a gap in r²SCAN+rVV10 is usually too narrow, so it needn't be nearer the real one than the gap without."], "caution": "Some of these results are doubtful; see the notes after them.", "structure": {"cell": {"a": 11.058}, "sites": [["Cs", "8c", 0.25, 0.25, 0.25], ["Tl", "4a", 0, 0, 0], ["Rh", "4b", 0.5, 0.5, 0.5], ["Br", "24e", 0.2742, 0, 0]], "relaxed_in": "r²SCAN+rVV10", "starting_structure": "a calculated one from the Alexandria database"}, "values": {"refractive_index_at_long_wavelengths": 2.39, "electronic_permittivity": 5.69, "refractive_index_at_589_nm": 3.51, "abbe_number": null, "onset_of_direct_absorption_at_1_per_μm_eV": 2.08, "onset_above_band_gap_eV": 0.01, "onset_of_direct_absorption_at_10_per_μm_eV": 2.14, "direct_absorption_at_589_nm_per_μm": 5.8, "efficiency_of_an_ideal_solar_cell_0.5_μm_thick_by_direct_absorption_percent": 21.0}, "ground_state": {"method": "r²SCAN+rVV10", "program": "dft", "energy_above_hull_meV_per_atom": 13, "magnetic_order": "none"}, "notes_on_the_results": {"notes": ["Every transition is moved up by 0.46 eV, which makes the least direct gap 2.08 eV, as in HSE06. That is also its band gap, to within 0.02 eV.", "The transition across r²SCAN+rVV10's least direct gap, at L, is allowed: its Kane energy 2|p|²/m is 6.74 eV, as a mean over polarisations. That is summed over the 2 transitions within about 0.03 eV of the lowest.", "Up to 9 eV, the mean ε₂, smoothed by 0.1 eV, has peaks of 8.8 at 2.9 eV, 1.3 at 4.3 eV, 2.5 at 4.8 eV and 2.4 at 6.2 eV.", "Light of 589 nm lies above the direct gap, so the index there is the real part of a complex one, which we haven't tested and which can change fast with the wavelength. The index rises by 0.0313 from 656 to 486 nm, for an Abbe number of 80.3, which doesn't count, since the crystal absorbs at or near those wavelengths.", "Sunlight (AM1.5G) offers 13.2 mA/cm² above the band gap of 2.06 eV, of which a film 500 nm thick on a mirror, with no reflection at its front, absorbs 12.9. With only the radiative loss of a perfect absorber with that gap, a film's efficiency would be 21.0%.", "Spin–orbit coupling, which is left out, narrows the least direct gap by 0.21 eV, and may move the onsets by as much. The absorption at 589 nm could then be much stronger."]}, "run_times": {"this_property": ["HSE06 single point with band energies (10 atoms, 3×3×3 k-mesh, bands at 4 k-points): 20 s on 16 vCPUs (Intel Xeon).", "r²SCAN+rVV10 single point with independent-particle optics (10 atoms, 4×4×4 k-mesh, 109 bands, k·p interpolation between the k-points): 59 s on 4 vCPUs (Intel Xeon).", "r²SCAN+rVV10 single point with independent-particle optics (10 atoms, 4×4×4 k-mesh, 1 k-point for the optics, 26 empty bands): 34 s on 4 vCPUs (Intel Xeon).", "Together these used 12 vCPU-minutes."]}}